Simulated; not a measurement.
{"title": "SiCl₃* → SiCl₂* + Cl*, at two neighbouring rebonded atoms at a step's foot (Si–SiCl₃ and Si–Cl) on Si(001)-2×1 with rebonded SB steps", "sort": "decomposition of an adsorbed fragment", "process": "epitaxy on Si from the vapour, or its doping, pretreatment or contamination", "equation": "SiCl₃* → SiCl₂* + Cl*", "surface": "Si(001)-2×1 with rebonded SB steps: a strip of the top layer, three dimers long, that repeats every eight surface spacings. The steps cross its dimer rows, and the lower terrace's first atoms are bonded to their edges. It is clean but for the reacting site. The site is two neighbouring rebonded atoms at a step's foot (Si and Si), of which the first bears SiCl₃ and the second Cl. In the equation, * marks a group on the surface.", "series": [{"series": "decomposition of an adsorbed fragment, as the face changes (reaction: SiCl₃* → SiCl₂* + Cl*; crystal: Si; cover of the other sites: none; other atom's group: Cl)", "what_changes": "the face", "here": "(001)-2×1 with rebonded SB steps, at two neighbouring rebonded atoms at a step's foot (Si–SiCl₃ and Si–Cl)"}, {"series": "decomposition of an adsorbed fragment, as the reaction changes (crystal: Si; face: (001)-2×1 with rebonded SB steps; cover of the other sites: none; site: two neighbouring rebonded atoms at a step's foot; other atom's group: Cl)", "what_changes": "the reaction", "here": "SiCl₃* → SiCl₂* + Cl*, at two neighbouring rebonded atoms at a step's foot (Si–SiCl₃ and Si–Cl)"}], "method": {"slab": "The slab has 7 atomic layers, and was built at the bulk's r²SCAN+rVV10 lattice constants. Its lowest two layers are held, as is the underside's ending of H. The top's reconstruction and cover were chosen, and weren't tested against others. For this record DFT relaxed all but the 128 held atoms of the slab's 273 (Si₂₀₅H₆₄Cl₄), in a periodic cell of 15.37 by 30.75 Å at 90° (4.73 nm²) that is 25 Å high.", "dft": "Plane-wave PAW DFT in our DFT code, with a cutoff of 510 eV (around which the plane waves fade out), the single k-point (0.25, 0.25), Gaussian smearing of 0.02 eV and a dipole correction. Structures were converged on r²SCAN+rVV10's own forces, to 0.03 eV/Å unless a doubt says otherwise, by our optimiser, in which a learned potential only chooses the next point. Each energy is then a single point with a search for lower electronic states, magnetic ones included. The values in HSE06-D3(BJ), rev-vdW-DF2 and RPBE are such single points on r²SCAN+rVV10's structures, and not those methods' own minima or saddles. RPBE has no dispersion term, so can put a state that dispersion binds, as it does a large adsorbed molecule, far too high.", "search": "Paths were searched with the potential PET-MAD (PET-MAD-S 1.6, learned from r²SCAN without spin), with D3(BJ) added. From 5 choices of reacting atoms it relaxed 97 poses with the bonds half made, tried to climb from 5 of them to saddles, and drove the bonds from 10 other starts, and found 5 paths, repeats included. The choices were of these sorts: the group's Cl moves to a surface Si atom that is two bonds from its site, and its Si atom bonds to a surface Si atom that is bonded to its site; the group's Cl moves to a surface Si atom that is two bonds from its site, and its Si atom bonds to a surface Si atom that is two bonds from its site; the group's Cl moves to a surface Si atom that is three or more bonds from its site, and its Si atom bonds to a surface Si atom that is bonded to its site; the group's Cl moves to a surface Si atom that is three or more bonds from its site, and its Si atom bonds to a surface Si atom that is two bonds from its site. 3 of the lowest paths were then tried in DFT. The record gives one that runs downhill from the gas if there is one, and otherwise the lowest, preferring those without side reactions. Each saddle has a negative curvature in DFT, and was followed down on both sides. A lower path, or another reaction altogether, may exist.", "zero_point_terms": "They are harmonic, from the vibrations of 14 atoms at and around the reacting bonds, with all the others held. Each is for r²SCAN+rVV10's own states, and needn't suit a method whose value is between others."}, "known_errors": ["This sort of step missed our check against measurements. Against a barrier that we estimated from the measured lifetime of SiH₃ on Si(001) and an assumed prefactor, with zero-point terms added and the lowest of our mechanisms, r²SCAN+rVV10 was 0.34 eV too low (36% of its size). On the same structures the error was 0.34 eV (37%) in HSE06-D3(BJ), 0.53 eV (56%) in rev-vdW-DF2, 0.40 eV (43%) in RPBE.", "In 94 random steps of this kind, a second search with two to four times the tries found a path more than 0.1 eV lower, or one with no barrier, in 6, where barriers averaged 1.0 eV. Six slower ones hadn't ended, and neither search can find a mechanism that wasn't among its routes.", "On our structures, mostly of non-metals, VASP's single points repeated 133 of r²SCAN+rVV10's barriers to 0.008 eV on average (1% of their mean size), and 159 reaction energies to 0.012 eV (1%). A finer k-mesh moved such values by under 0.01 eV on average (under 1%), and by 0.17 eV at most.", "Energies are electronic ones, extrapolated to no smearing, with no zero-point, thermal or entropy terms and no spin–orbit coupling. They hold for this slab and coverage, and the slab's size wasn't varied for this case."], "doubts": ["Some of these results are doubtful; see the notes after them."], "reacting_bonds": {"site_and_mechanism": "the group's Cl moves to a surface Si atom that is two bonds from its site, and its Si atom bonds to a surface Si atom that is bonded to its site", "bonds_to_form": ["Cl273–Si22", "Si270–Si27"], "bonds_to_break": ["Si270–Cl273"], "bonds_free_to_break_or_stay": ["Si23–Si27"]}, "outcome": "Two saddles were found on the path.", "values": [{"quantity": "barrier", "definition": "The energy of saddle 2 less that of the surface before the step. It's the path's largest rise from a minimum to a later saddle.", "eV": {"r²SCAN+rVV10": 0.83, "HSE06-D3(BJ)": 0.83, "rev-vdW-DF2": 0.58, "RPBE": 0.67}, "agreement": "The slab's 3 methods with dispersion span 0.25 eV, or 30% of r²SCAN+rVV10's value.", "zero_point_term_to_add_eV": {"r²SCAN+rVV10": -0.02}}, {"quantity": "reverse barrier", "definition": "The energy of saddle 2 less that of the path's end. It's the largest such rise on the way back from the path's end.", "eV": {"r²SCAN+rVV10": 1.3, "HSE06-D3(BJ)": 1.43, "rev-vdW-DF2": 1.14, "RPBE": 1.05}, "agreement": "The slab's 3 methods with dispersion span 0.29 eV, or 22% of r²SCAN+rVV10's value.", "zero_point_term_to_add_eV": {"r²SCAN+rVV10": -0.03}}, {"quantity": "reaction energy", "definition": "The energy of the path's end less that of the surface before the step. It's negative where the step releases energy. The product is the minimum in which this path ends, and may not be the lowest.", "eV": {"r²SCAN+rVV10": -0.47, "HSE06-D3(BJ)": -0.6, "rev-vdW-DF2": -0.55, "RPBE": -0.39}, "agreement": "The slab's 3 methods with dispersion agree on the sign, and span 0.13 eV, or 28% of r²SCAN+rVV10's value. RPBE, without dispersion, has the same sign as r²SCAN+rVV10.", "zero_point_term_to_add_eV": {"r²SCAN+rVV10": 0.01}}, {"quantity": "reaction energy to the lowest product found", "definition": "The same equation's energy, to the lowest product of a separate search over sites and conformers, which a learned potential proposed and DFT relaxed. No path to that product was calculated. This case's series take this value. Its route or site, before it relaxed: the group's Cl moves to a surface Si atom that is two bonds from its site, and its Si atom bonds to a surface Si atom that is two bonds from its site. In it Si3 is bonded to Cl272, Si4, Si27 and Si31; Si22 is bonded to Si54, Si270, Si53 and Si26; Si270 is bonded to Cl273, Cl271, Si23 and Si22; Cl272 is bonded to Si3.", "eV": {"r²SCAN+rVV10": -0.78, "HSE06-D3(BJ)": -0.77, "rev-vdW-DF2": -0.78, "RPBE": -0.95}, "agreement": "The slab's 3 methods with dispersion agree on the sign, and span 0.01 eV, or 1% of r²SCAN+rVV10's value. RPBE, without dispersion, has the same sign as r²SCAN+rVV10."}], "rate_constants": {"about": "log₁₀ of rates in s⁻¹ over one saddle at one site, by harmonic transition-state theory. Each takes its method's energies, and r²SCAN+rVV10's quantum vibrations of the atoms that the zero-point terms cover, with those under 50 cm⁻¹ raised to that. The spread is that of the methods with dispersion. It isn't the whole error, since tunnelling, other paths, anharmonic motion and the other atoms' entropy are left out. None is given where a barrier is too low for the theory, or from a molecule that the method binds by under 3kT. They haven't been checked against measurements, and aren't rates of growth or etching.", "tables": [{"of": "From the surface before the step over saddle 2.", "rates": [{"celsius": 400, "log10_per_second": {"r²SCAN+rVV10": 7.0, "HSE06-D3(BJ)": 7.0, "rev-vdW-DF2": 8.8, "RPBE": 8.2}, "spread_in_decades": 1.8}, {"celsius": 600, "log10_per_second": {"r²SCAN+rVV10": 8.4, "HSE06-D3(BJ)": 8.4, "rev-vdW-DF2": 9.8, "RPBE": 9.4}, "spread_in_decades": 1.4}, {"celsius": 800, "log10_per_second": {"r²SCAN+rVV10": 9.3, "HSE06-D3(BJ)": 9.3, "rev-vdW-DF2": 10.5, "RPBE": 10.1}, "spread_in_decades": 1.2}, {"celsius": 1000, "log10_per_second": {"r²SCAN+rVV10": 9.9, "HSE06-D3(BJ)": 9.9, "rev-vdW-DF2": 10.9, "RPBE": 10.6}, "spread_in_decades": 1.0}]}, {"of": "Backwards from the path's end over saddle 2.", "rates": [{"celsius": 400, "log10_per_second": {"r²SCAN+rVV10": 3.8, "HSE06-D3(BJ)": 2.9, "rev-vdW-DF2": 5.1, "RPBE": 5.7}, "spread_in_decades": 2.2}, {"celsius": 600, "log10_per_second": {"r²SCAN+rVV10": 6.0, "HSE06-D3(BJ)": 5.3, "rev-vdW-DF2": 7.0, "RPBE": 7.5}, "spread_in_decades": 1.7}, {"celsius": 800, "log10_per_second": {"r²SCAN+rVV10": 7.4, "HSE06-D3(BJ)": 6.8, "rev-vdW-DF2": 8.2, "RPBE": 8.6}, "spread_in_decades": 1.4}, {"celsius": 1000, "log10_per_second": {"r²SCAN+rVV10": 8.4, "HSE06-D3(BJ)": 7.9, "rev-vdW-DF2": 9.1, "RPBE": 9.4}, "spread_in_decades": 1.2}]}]}, "notes": ["Where two minima follow each other on the path, the saddle between them wasn't located. They can differ in conformation or in bonding.", "HSE06-D3(BJ)'s values are less sure, since the program warned of the surface before the step, saddle 1, saddle 2 and the path's end (dispersion reference change).", "rev-vdW-DF2's values are less sure, since the program warned of the surface before the step (unconfirmed state).", "In rev-vdW-DF2 the atoms' moments differ much from r²SCAN+rVV10's in the surface before the step and saddle 1.", "RPBE's values are less sure, since the program warned of the surface before the step (unconfirmed state)."], "states": {"about": "All of these are r²SCAN+rVV10's, unless a key names another method. An atom's number is its place in the cell, and a bonded neighbour is any atom within about 1.3 times the sum of the covalent radii, which at a saddle can be a mere contact. Energies count from the surface before the step, with any arriving gas far away. An imaginary wavenumber is from DFT's curvature along a direction that the optimiser's model gave, so its size is a lower limit. Bader's charges are left out where their basins were doubtful, and on a slab with covalent bonds between like atoms, where their signs can mislead. Löwdin's are on another scale, and are too positive by the electrons that their orbitals miss, as their mean shows. Atoms' moments are Hirshfeld's. A slab's gap and edges are those of the whole thin slab at its k-points, surface states and underside included, so they aren't the material's own. Those points omit Γ, so they can overstate even the slab's gap, and serve only to compare states. The dipole is the whole cell's, and is positive where its positive end is on top.", "in_order": [{"state": "the surface before the step", "is": "a minimum", "energy_eV": 0.0, "lengths_Å": {"Cl273–Si22": 3.61, "Si270–Si27": 4.16, "Si270–Cl273": 2.05, "Si23–Si27": 2.5}, "bonded_neighbours_Å": {"Si22": "Si53 2.37, Si54 2.38, Si26 2.47", "Si23": "Si270 2.33, Si55 2.39, Si54 2.39, Si27 2.50", "Si27": "Si59 2.35, Si58 2.36, Si3 2.41, Si23 2.50", "Si270": "Cl272 2.04, Cl273 2.05, Cl271 2.06, Si23 2.33", "Cl273": "Si270 2.05"}, "loewdin_charges_e": {"Si22": 0.06, "Si23": 0.0, "Si27": 0.04, "Si270": 0.92, "Cl273": -0.21, "mean of all atoms": 0.04}, "moments_muB": {"cell": 0.0, "Si21": -0.55, "Si22": 0.53, "Si4": 0.4, "Si3": -0.4}, "gap_eV": {"r²SCAN+rVV10": 0.43, "HSE06-D3(BJ)": 0.72}, "band_edges_from_the_vacuum_eV": {"r²SCAN+rVV10": {"highest_filled": -5.11, "lowest_empty": -4.68}, "HSE06-D3(BJ)": {"highest_filled": -5.23, "lowest_empty": -4.51}}, "dipole_e_Å": -0.46}, {"state": "the path's start", "is": "a minimum", "energy_eV": -0.01, "lengths_Å": {"Cl273–Si22": 3.61, "Si270–Si27": 4.15, "Si270–Cl273": 2.05, "Si23–Si27": 2.49}}, {"state": "saddle 1", "is": "a saddle", "energy_eV": 0.6, "lengths_Å": {"Cl273–Si22": 2.12, "Si270–Si27": 4.05, "Si270–Cl273": 3.42, "Si23–Si27": 2.49}, "angles_deg": {"Si270–Cl273–Si22": 101, "Cl273–Si270–Si27": 89, "Si23–Si27–Si270": 30}, "imaginary_wavenumber_per_cm": 62, "bonded_neighbours_Å": {"Si22": "Cl273 2.12, Si54 2.38, Si53 2.42, Si26 2.50", "Si23": "Si270 2.28, Si55 2.41, Si54 2.41, Si27 2.49", "Si27": "Si59 2.34, Si58 2.36, Si3 2.43, Si23 2.49", "Si270": "Cl272 2.01, Cl271 2.02, Si23 2.28", "Cl273": "Si22 2.12"}, "loewdin_charges_e": {"Si22": 0.36, "Si23": 0.0, "Si27": 0.06, "Si270": 0.86, "Cl273": -0.24, "mean of all atoms": 0.04}, "moments_muB": {"cell": 0.0, "Si8": -0.37, "Si7": 0.34, "Si6": 0.18, "Si5": -0.16}, "gap_eV": {"r²SCAN+rVV10": 0.32, "HSE06-D3(BJ)": 0.59}, "dipole_e_Å": -0.23}, {"state": "intermediate 1", "is": "a minimum", "energy_eV": 0.23, "lengths_Å": {"Cl273–Si22": 2.08, "Si270–Si27": 4.08, "Si270–Cl273": 4.63, "Si23–Si27": 2.49}, "other_bonds_since_the_reactants": "Cl269–Si270 formed"}, {"state": "intermediate 2", "is": "a minimum", "energy_eV": 0.5, "lengths_Å": {"Cl273–Si22": 2.08, "Si270–Si27": 3.53, "Si270–Cl273": 4.13, "Si23–Si27": 2.49}}, {"state": "saddle 2", "is": "a saddle", "energy_eV": 0.83, "lengths_Å": {"Cl273–Si22": 2.08, "Si270–Si27": 3.06, "Si270–Cl273": 4.21, "Si23–Si27": 2.5}, "angles_deg": {"Si270–Cl273–Si22": 82, "Cl273–Si270–Si27": 104, "Si23–Si27–Si270": 48}, "imaginary_wavenumber_per_cm": 261, "bonded_neighbours_Å": {"Si22": "Cl273 2.08, Si53 2.37, Si54 2.38, Si26 2.50", "Si23": "Si270 2.31, Si55 2.38, Si54 2.39, Si27 2.50", "Si27": "Si59 2.34, Si58 2.36, Si3 2.45, Si23 2.50", "Si270": "Cl271 2.04, Cl272 2.04, Si23 2.31", "Cl273": "Si22 2.08"}, "loewdin_charges_e": {"Si22": 0.39, "Si23": 0.07, "Si27": 0.05, "Si270": 0.66, "Cl273": -0.23, "mean of all atoms": 0.04}, "moments_muB": {"cell": 0.0, "Si21": -0.58, "Si2": -0.4, "Si1": 0.38, "Si6": 0.35}, "gap_eV": {"r²SCAN+rVV10": 0.18, "HSE06-D3(BJ)": 0.33}, "dipole_e_Å": -0.42}, {"state": "the path's end", "is": "a minimum", "energy_eV": -0.47, "lengths_Å": {"Cl273–Si22": 2.08, "Si270–Si27": 2.33, "Si270–Cl273": 4.63, "Si23–Si27": 3.81}, "bonded_neighbours_Å": {"Si22": "Cl273 2.08, Si53 2.37, Si54 2.40, Si26 2.53", "Si23": "Si270 2.34, Si54 2.34, Si55 2.35", "Si27": "Si270 2.33, Si59 2.35, Si3 2.37, Si58 2.37", "Si270": "Cl271 2.06, Cl272 2.07, Si27 2.33, Si23 2.34", "Cl273": "Si22 2.08"}, "loewdin_charges_e": {"Si22": 0.39, "Si23": 0.0, "Si27": 0.03, "Si270": 0.67, "Cl273": -0.22, "mean of all atoms": 0.04}, "moments_muB": {"cell": 0.0, "Si21": 0.59, "Si23": -0.57, "Si2": 0.38, "Si1": -0.37}, "gap_eV": {"r²SCAN+rVV10": 0.42, "HSE06-D3(BJ)": 0.7}, "dipole_e_Å": -0.64}]}, "structures": {"about": "Positions in Å of the reacting groups and the atoms that hold them, with the vacuum along +z. The slab is periodic in its plane, so two bonded atoms may be printed a cell apart. The minima and saddles are r²SCAN+rVV10's.", "the path's start": "Si3 8.46 15.03 14.76; Si22 3.83 10.60 13.69; Si23 7.70 10.57 13.70; Si26 3.80 13.07 13.57; Si27 7.74 13.06 13.58; Si53 1.92 9.80 12.53; Si54 5.75 9.83 12.52; Si55 9.61 9.80 12.51; Si58 5.77 13.44 12.35; Si59 9.61 13.36 12.18; Si270 7.64 9.55 15.80; Cl271 8.58 7.73 15.67; Cl272 8.52 10.67 17.27; Cl273 5.72 9.17 16.42", "saddle 1": "Si3 8.34 15.04 15.03; Si22 3.85 10.61 13.69; Si23 7.69 10.72 13.53; Si26 3.80 13.11 13.60; Si27 7.75 13.21 13.55; Si53 1.84 9.82 12.60; Si54 5.73 9.84 12.45; Si55 9.62 9.79 12.41; Si58 5.75 13.46 12.34; Si59 9.63 13.38 12.16; Si270 7.66 9.70 15.56; Cl271 7.62 7.69 15.76; Cl272 7.66 10.59 17.36; Cl273 4.25 9.87 15.64", "saddle 2": "Si3 8.36 15.05 15.04; Si22 3.78 10.56 13.72; Si23 7.70 10.70 13.54; Si26 3.78 13.06 13.60; Si27 7.76 13.20 13.54; Si53 1.90 9.81 12.48; Si54 5.72 9.84 12.53; Si55 9.65 9.80 12.51; Si58 5.74 13.45 12.36; Si59 9.65 13.37 12.19; Si270 7.62 11.15 15.81; Cl271 9.24 11.89 16.81; Cl272 5.99 12.13 16.54; Cl273 3.67 9.70 15.60", "the path's end": "Si3 8.39 15.40 15.12; Si22 3.77 10.50 13.70; Si23 7.66 9.80 13.82; Si26 3.77 13.02 13.61; Si27 7.75 13.60 13.73; Si53 1.88 9.81 12.46; Si54 5.71 9.73 12.52; Si55 9.61 9.71 12.51; Si58 5.76 13.47 12.42; Si59 9.58 13.39 12.27; Si270 7.67 11.73 15.13; Cl271 9.26 11.80 16.44; Cl272 5.98 11.93 16.30; Cl273 3.57 9.62 15.57"}, "notes_on_the_results": {"doubts": ["In at least one state a bare dimer is flat, with opposed spins, where the clean face's are buckled. The values may include that change, whose sign depends on the method.", "The program warned of the lowest product in HSE06-D3(BJ) (dispersion reference change).", "The program warned of the electronic state or energy of the surface before the step (changed order).", "The program warned of the electronic state or energy of saddle 1 (unconfirmed state).", "The program warned of the electronic state or energy of intermediate 1 (unconfirmed state).", "The program warned of the electronic state or energy of intermediate 2 (unconfirmed state).", "The program warned of the electronic state or energy of the path's end (changed order)."]}, "run_times": ["relaxations with the learned potential PET-MAD and D3(BJ) (273 atoms): 191 s on 8 vCPUs (AMD EPYC).", "r²SCAN+rVV10 relaxation in our DFT code, with the learned potential PET-MAD choosing the steps, 7 runs (273 atoms): 335 to 1,833 s each on 16 vCPUs (AMD EPYC).", "a run of our DFT code that needed more memory, 43 runs (273 atoms): 156 to 1,229 s each on 16 vCPUs (AMD EPYC, AMD EPYC 9755, Intel Xeon, Intel Xeon 6975P-C).", "r²SCAN+rVV10 single point in our DFT code, with a search for lower electronic states, 24 runs (273 atoms): 885 to 4,236 s each on 32 vCPUs (AMD EPYC, Intel Xeon, Intel Xeon 6975P-C).", "r²SCAN+rVV10 relaxation in our DFT code, with the learned potential PET-MAD choosing the steps, 13 runs (273 atoms): 973 to 8,130 s each on 32 vCPUs (AMD EPYC, Intel Xeon).", "search for the step's paths with the learned potential PET-MAD and D3(BJ) (273 atoms): 3,227 s on 16 vCPUs (Intel Xeon).", "r²SCAN+rVV10 search for saddles and their ends in our DFT code, with the learned potential PET-MAD choosing the steps (273 atoms): 30,014 s on 32 vCPUs (Intel Xeon).", "rev-vdW-DF2 single point in our DFT code, with a search for lower electronic states, 2 runs (273 atoms): 699 to 911 s each on 32 vCPUs (AMD EPYC).", "RPBE single point in our DFT code, with a search for lower electronic states, 2 runs (273 atoms): 1,196 to 2,073 s each on 16 vCPUs (AMD EPYC).", "HSE06-D3(BJ) single point in our DFT code, with a search for lower electronic states, 2 runs (273 atoms): 69 to 78 s each on one H100.", "rev-vdW-DF2 single points on 3 structures in our DFT code, with a search for lower electronic states (273 atoms): 3,514 s on 32 vCPUs (Intel Xeon).", "RPBE single points on 3 structures in our DFT code, with a search for lower electronic states (273 atoms): 3,233 s on 16 vCPUs (AMD EPYC).", "HSE06-D3(BJ) single points on 3 structures in our DFT code, with a search for lower electronic states (273 atoms): 263 s on one H100.", "r²SCAN+rVV10 force constants by finite differences in our DFT code, 2 runs (273 atoms): 15,688 to 30,515 s each on 16 vCPUs (AMD EPYC, Intel Xeon).", "r²SCAN+rVV10 force constants by finite differences in our DFT code, 2 runs (273 atoms): 14,381 to 19,337 s each on 32 vCPUs (AMD EPYC, Intel Xeon).", "search for the lowest product with the learned potential PET-MAD and D3(BJ) (273 atoms): 1,024 s on 16 vCPUs (AMD EPYC)."]}